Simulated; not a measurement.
{"formula": "Ti2CoGa2", "space_group": "I4_1/amd", "property": "electric field gradients and quadrupole couplings", "method": {"name": "r²SCAN", "program": "dft", "known_error": "In our tests on 74 crystals, none a known magnet or with a U, 83 quadrupole couplings lay typically 10% from the measured ones, but small ones can be far off, and in four salts with nearly degenerate d orbitals Fe's Mössbauer splittings were mostly 1.6 to 3 times too large."}, "notes": ["The gradients are for atoms at rest. Vzz is the tensor's principal value of largest size. A coupling is the size of eQVzz/h, for the isotope's tabulated quadrupole moment Q (Stone, IAEA, INDC(NDS)-0833, 2021).", "The gradients are those of the magnetic state, whose order, uneven filling of the orbitals or slight distortion can give a site a gradient or an asymmetry that the structure's symmetry forbids. Where it makes a site's atoms differ, the largest is given. An NQR line leaves out the hyperfine field of that order, which would split it.", "The remaining notes are on the crystal's structure and ground state.", "r²SCAN puts the magnetic metals Cr, Fe and Co too low in energy beside many of their compounds, so one that has been made can seem unstable, most of all where that element is among its competing phases."], "caution": "Some of these results are doubtful; see the notes after them.", "structure": {"origin_choice": 2, "cell": {"a": 4.09, "c": 18.023}, "sites": [["Ti", "8e", 0, 0.25, 0.0537], ["Co", "4a", 0, 0.75, 0.125], ["Ga", "8e", 0, 0.25, 0.2021]], "relaxed_in": "r²SCAN", "starting_structure": "a calculated one from the Alexandria database"}, "values": {"sites": {"Ti": {"Vzz_1e21_V_per_m2": 4.87, "asymmetry": 0.52, "isotope": "49Ti", "quadrupole_coupling_size_MHz": 29.1, "highest_NQR_line_MHz": 6.05}, "Co": {"Vzz_1e21_V_per_m2": 2.48, "asymmetry": 0.0, "isotope": "59Co", "quadrupole_coupling_size_MHz": 25.2, "highest_NQR_line_MHz": 5.4}, "Ga": {"Vzz_1e21_V_per_m2": 6.47, "asymmetry": 0.87, "Vzz_axis": "at right angles to c", "isotope": "69Ga", "quadrupole_coupling_size_MHz": 26.7, "highest_NQR_line_MHz": 15.0}}}, "ground_state": {"method": "r²SCAN", "program": "dft", "energy_above_hull_meV_per_atom": 65, "magnetic_order": "ferromagnetic"}, "notes_on_the_results": {"notes": ["By Löwdin's projections, Ga's p orbital along the axis of Vzz holds 0.79 electrons, and the two across it 0.94 each on average. These counts move charge from anions to cations, so they compare only between sites with like neighbours, and to about 0.03 electron. In our tests an imbalance of under 0.2 electron followed the gradient poorly.", "At Ti and Co, a coarser mesh of k-points may change the gradient by up to a quarter, or by 0.04 × 10²¹ V/m² where it is small.", "Where the asymmetry is near 1, Vzz's sign and axis say little.", "The remaining notes are on the crystal's structure and ground state.", "DFT often gives a metal weak moments that the real one lacks, so this one's may not be real."]}, "run_times": {"this_property": ["r²SCAN single point with electric field gradients, 2 runs (10 atoms, spin-polarised): 60 s (1,600 k-points) and 89 s (2,700 k-points) on 16 vCPUs (AMD EPYC).", "r²SCAN single point (10 atoms, 576 k-points, spin-polarised): 1.7 min on 4 vCPUs (AMD EPYC).", "Together these used 47 vCPU-minutes."]}}